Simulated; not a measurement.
{"formula": "KTl4I5", "space_group": "Immm", "property": "lattice thermal conductivity", "of": {"temperature_K": 600}, "method": {"name": "the phonons' Boltzmann equation with three-phonon, four-phonon and isotope scattering, and wave-like tunnelling between branches, on forces from r²SCAN+rVV10", "program": "The DFT code, phono3py 4.13 and FourPhonon 1.3, with our own scripts for the force constants", "known_error": "In our tests near 300 K, some in PBEsol, crystals that were too anharmonic for this method or had imaginary modes came out at 0.3 to 4 times the measured value."}, "notes": ["The crystal is taken as perfectly ordered, and any mixing of its elements on one kind of site, as in a solid solution, would usually lower the conductivity, and greatly if their masses differ widely.", "An element's sites are numbered in the order in which the structure lists them.", "Wavevectors q are in the reciprocal axes of the conventional cell.", "The vibrations are calculated without spin–orbit coupling, which can shift them with such heavy atoms.", "The remaining notes are on the crystal's structure and ground state.", "Without spin–orbit coupling, the gap in r²SCAN+rVV10 of a halide of Tl or Pb is typically about 10% too narrow.", "With spin–orbit coupling a gap in r²SCAN+rVV10 is usually too narrow, so it needn't be nearer the real one than the gap without."], "caution": "Some of these results are doubtful; see the notes after them.", "structure": {"cell": {"a": 4.919, "b": 6.96, "c": 24.675}, "sites": [["K", "2a", 0, 0, 0], ["Tl", "4i", 0, 0, 0.2003], ["Tl", "4i", 0, 0, 0.3997], ["I", "2d", 0.5, 0, 0.5], ["I", "4j", 0.5, 0, 0.0997], ["I", "4j", 0.5, 0, 0.2999]], "relaxed_in": "r²SCAN+rVV10", "starting_structure": "a calculated one from the Alexandria database"}, "values": {"conductivity_W_per_m_K": null}, "ground_state": {"method": "r²SCAN+rVV10", "program": "dft", "energy_above_hull_meV_per_atom": 17, "magnetic_order": "none"}, "notes_on_the_results": {"notes": ["The conductivity isn't settled, since in displacements as large as thermal motion's at 600 K the cubic forces are 53.7% of the harmonic ones, and we trust force constants of the lattice at rest only up to 30%. The fitted force constants give no imaginary phonon.", "Its phonons' widths are on average 22.8% of their frequencies, counting none as over 100%, where we trust this perturbation theory only up to 8%. Without four-phonon scattering, whose calculated rates are unsure once they are so high, the mean width would be 7.0%. The solution itself came to 0.44 W/(m K), as a mean over directions. That and the figures below may be far off, and count as no values. In our tests, crystals that were too anharmonic mostly came out at 0.4 to 0.9 times their measured conductivities, but CuI at 4 times. The force constants were fitted to the forces in 128 randomly displaced supercells, with Born charges found by perturbation theory with r²SCAN.", "By direction, the solution came to 0.38 W/(m K) along a, 0.55 along b and 0.39 along c.", "The heat capacity is 0.98 MJ/(m³ K). In displacements as large as classical thermal motion's, the cubic forces are 54% of the harmonic ones. The strongest bonds set that figure, which says little of a loosely held atom. Over all the modes, most of which carry little heat, the phonons' widths are on average 22.8% of their frequencies, and would be 7.0% without four-phonon scattering. Four-phonon collisions make 36% of the scattering of those that carry the heat.", "Half of the heat is carried by phonons below 20 cm⁻¹, and nine tenths below 37, in a spectrum that reaches 128 and whose widest gap runs from 90 to 110. Half is carried by free paths of over 3.5 nm, in modes that hold 4.3% of the heat capacity. Half is carried by phonons that are faster than 1.5 km/s, and half by those that live longer than 2.3 ps. These medians follow whichever modes still carry the heat, so more scattering can raise them.", "By frequency, 10% of the heat is carried below 10 cm⁻¹, and from there, in steps of 5 cm⁻¹, the shares are 18, 24, 16, 13, 7, 3, 2 and 1%, with 4% above 50. By branch, counted from the lowest at each wavevector, the first 6 carry 18, 16, 17, 11, 8 and 6%, and the other 24 together 23%.", "These are the 8 modes with the largest shares of the heat on this mesh of 990 wavevectors, each with its number of equivalent wavevectors, its frequency, speed and lifetime, and their joint share: branch 2 at q = (1/15, 1/11, 1/3), ×8, 12 cm⁻¹, 2.4 km/s, 3.8 ps, 0.9%; branch 3 at q = (0, 1/11, 1/3), ×4, 13 cm⁻¹, 2.5 km/s, 6.3 ps, 0.9%; branch 3 at q = (1/15, 1/11, 0), ×4, 12 cm⁻¹, 2.5 km/s, 5.8 ps, 0.8%; branch 1 at q = (2/15, 1/11, 1/3), ×8, 10 cm⁻¹, 2.2 km/s, 4.3 ps, 0.7%; branch 3 at q = (0, 0, 1/3), ×2, 10 cm⁻¹, 2.1 km/s, 11 ps, 0.7%; branch 2 at q = (2/15, 1/11, 1/3), ×8, 13 cm⁻¹, 2.3 km/s, 3.6 ps, 0.7%; branch 3 at q = (1/15, 0, 0), ×2, 9 cm⁻¹, 2.0 km/s, 12 ps, 0.7%; branch 2 at q = (1/15, 1/11, 2/3), ×8, 13 cm⁻¹, 2.3 km/s, 3.6 ps, 0.7%. The modes nearest Γ also stand for the longer waves that the mesh misses, so their shares, and those of the lowest frequencies, depend on the mesh. The four-phonon rates are sampled at random, so the lifetime and share of a mode that is scattered mostly that way can be far off.", "It would be 44% higher without four-phonon scattering, the same with one isotope of each element, and the same by relaxation times, which treat every collision as resisting the flow. Tunnelling between modes gives 38% of it, or 0.17 W/(m K), which is left out of the shares of the heat above. Our own correction for the longest sound waves, which phono3py's mesh samples poorly, gives 2% of the conductivity. In grains of 100 nm, whose walls scatter every phonon, it is 0.42 W/(m K), or 95% as much. That includes 0.17 W/(m K) of tunnelling, which was calculated again with the walls' scattering added to the modes' widths. Of the heat in those grains, tunnelling aside, half is carried below 20 cm⁻¹ and nine tenths below 38, and the lowest three branches carry 50%. With tunnelling, the conductivity within such a grain is 0.37 W/(m K) along a, 0.53 along b and 0.38 along c. Tunnelling isn't calculated again for the mean values without four-phonon scattering and with one isotope of each element, but is held at 0.17 W/(m K).", "By the fitted force constants, the lowest optical mode at Γ is 14 cm⁻¹, moving the atoms mostly along b, with 52% of its kinetic energy on Tl (33% on Tl1 and 19% on Tl2) and 46% on I (22% on I3 and 14% on I2); and the lowest mode of the waves that double the cell, at the zone-boundary point q = (0, 0, 1), is 7 cm⁻¹, moving the atoms mostly along b, with 50% of its kinetic energy on Tl (44% on Tl2) and 46% on I (28% on I2 and 14% on I1). Under 40 cm⁻¹ the fit can be off by tens of cm⁻¹, and can hide a weak instability. A mode can be low because its atoms are heavy, so these shares needn't show which atom is held most loosely.", "At 600 K its phonons are strongly damped. Heat then also shifts their frequencies, which is left out, and can change the value by a third or more.", "A separate calculation of its harmonic spectrum, by frozen waves, found no imaginary mode at its own wavevectors."]}, "run_times": {"this_property": ["Drawing of randomly displaced supercells: 1 s on 4 vCPUs (Intel Xeon).", "r²SCAN+rVV10 single point, 130 runs: from 7 s (30 atoms, 8 k-points) to 65 s (50 atoms, 2×2×2 k-mesh) on 16 vCPUs, summing to 49 min.", "r²SCAN+rVV10 single point, 2 runs (30 atoms, 2 k-points): 20 s each on 4 vCPUs (Intel Xeon).", "r²SCAN DFPT permittivity and Born charges with their ground state (10 atoms, 40 k-points, 360-point k-mesh for the density and further k-points of its own for the field's response): 2.6 min on 16 vCPUs (Intel Xeon).", "phono3py and FourPhonon, phonon Boltzmann transport with three-phonon scattering and randomly sampled four-phonon processes, after a fit of force constants to given forces (10 atoms, 990 three-phonon q-points): 5.7 min on 16 vCPUs (AMD EPYC).", "Together these used 15 vCPU-hours."]}}